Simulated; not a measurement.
{"formula": "GdCu5", "space_group": "P6/mmm", "property": "a calculation that gave no result", "of": {"calculation": "a metal's optical spectrum", "settings": {"wavelength": 633, "thickness": 10, "windows": true}}, "method": {"name": "a metal's optical spectrum, for the crystal as relaxed in r²SCAN", "program": "dft"}, "notes": ["The remaining notes are on the crystal's structure and ground state.", "r²SCAN can choose the wrong magnetic order in a metal."], "caution": "The crystal's structure or ground state is in some doubt; see the notes after the results.", "structure": {"cell": {"a": 5.024, "c": 4.031}, "sites": [["Gd", "1a", 0, 0, 0], ["Cu", "2c", "1/3", "2/3", 0], ["Cu", "3g", 0.5, 0, 0.5]], "relaxed_in": "r²SCAN", "starting_structure": "a measured one from the Crystallography Open Database"}, "ground_state": {"method": "r²SCAN", "program": "dft", "energy_above_hull_meV_per_atom": 0, "magnetic_order": "ferromagnetic"}, "notes_on_the_results": {"notes": ["The electrons settled in another state when the spectrum was calculated.", "The remaining notes are on the crystal's structure and ground state.", "Learned potentials relaxed some other structures of this formula and put them higher, and DFT didn't calculate them, so one may still be lower."]}, "run_times": {"this_calculation": ["r²SCAN single point with independent-particle optics (6 atoms, 1,200 k-points, 40 empty bands, spin-polarised): 19 min on 4 vCPUs (AMD EPYC)."]}}